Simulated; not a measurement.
{"formula": "Sr2NiSbN", "space_group": "P4/mmm", "property": "electric field gradients and quadrupole couplings", "method": {"name": "r²SCAN", "program": "our DFT code", "known_error": "In our tests on 74 crystals, 83 quadrupole couplings of various elements lay typically 10% from the measured ones, and within 25% four times in five, though small ones can be far off."}, "notes": ["The gradients are for atoms at rest. Vzz is the tensor's principal value of largest size. A coupling is the size of eQVzz/h, for the isotope's tabulated quadrupole moment Q (Stone, IAEA, INDC(NDS)-0833, 2021).", "Spin–orbit coupling is left out, which can move the gradients at and beside Sb. In our tests it moved some heavy elements' by next to nothing, and Bi's in Bi₂Se₃ by over half.", "The gradient at Ni is less sure than the known error says. In our repeats of gradients over 0.3 × 10²¹ V/m² that passed our other checks, our DFT code's and VASP's sizes differed by over a quarter at 17 of 48 sites of Ni and 12 of 44 of Ir, against 4% of all others."], "caution": "Some of these results are doubtful; see the notes after them.", "values": {"sites": {"Sr": {"Vzz_1e21_V_per_m2": 6.95, "asymmetry": 0.31, "isotope": "87Sr", "quadrupole_coupling_size_MHz": 51.2, "highest_NQR_line_MHz": 8.47}, "Ni": {"Vzz_1e21_V_per_m2": -1.35, "asymmetry": 0.0, "isotope": "61Ni", "quadrupole_coupling_size_MHz": 5.29, "highest_NQR_line_MHz": 2.64}, "Sb": {"Vzz_1e21_V_per_m2": 37.0, "asymmetry": 0.0, "Vzz_axis": "along c (towards a neighbouring Sb)", "isotope": "121Sb", "quadrupole_coupling_size_MHz": 486, "highest_NQR_line_MHz": 146}, "N": {"Vzz_1e21_V_per_m2": -3.85, "asymmetry": 0.0, "isotope": "14N", "quadrupole_coupling_size_MHz": 1.9, "highest_NQR_line_MHz": 1.43}}}, "structure": {"cell": {"a": 5.693, "c": 3.531}, "sites": [["Sr", "2e", 0, 0.5, 0.5], ["Ni", "1a", 0, 0, 0], ["Sb", "1c", 0.5, 0.5, 0], ["N", "1b", 0, 0, 0.5]], "relaxed_in": "r²SCAN", "starting_structure": "a calculated one from the Alexandria database"}, "ground_state": {"method": "r²SCAN", "program": "our DFT code", "energy_above_hull_meV_per_atom": 65, "magnetic_order": "none"}, "notes_on_the_results": {"notes": ["At Sb, a coarser mesh of k-points changes the gradient by 6%.", "By Löwdin's projections, Sb's p orbital along the axis of Vzz holds 1.01 electrons, and the two across it 1.37 each on average. These counts move charge from anions to cations, so they compare only between sites with like neighbours, and to about 0.03 electron. In our tests such counts followed large changes of a gradient, but not always those of about 10%.", "At Sr, Ni and N, a coarser mesh of k-points may change the gradient by up to a quarter, or by 0.04 × 10²¹ V/m² where it is small."]}, "run_times": {"this_property": ["Our DFT code, r²SCAN single point with electric field gradients, 2 runs (5 atoms): 21 s (1,536 k-points) and 26 s (3,200 k-points) on 4 vCPUs (AMD EPYC).", "Our DFT code, r²SCAN single point (5 atoms, 720 k-points): 17 s on 4 vCPUs (AMD EPYC).", "Together these used 4.3 vCPU-minutes."]}}